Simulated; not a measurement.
{"formula": "LaRu2GeP", "space_group": "I4mm", "property": "Bader charges", "method": {"name": "r²SCAN, with Bader's analysis of the density", "program": "our DFT code", "known_error": "In our tests on over 100 crystals, our DFT code's and VASP's mean charges of an element differed by 0.01 e in the median, and by about 0.3 e at most, in perchlorates, where our DFT code's match a calculation with all the electrons."}, "notes": ["A Bader charge is not an oxidation state: in a salt it's usually smaller, and in an alloy it also counts how the atoms share the space.", "Our own script averages the atoms' charges, and gives any maximum of the density on a bond between two like atoms of a non-metal or metalloid to those atoms.", "Electrons between the atoms, as in an electride, count as an atom's unless the density has a maximum there."], "values": {"mean_charges_e": {"La": 1.58, "Ru": -0.41, "Ge": -0.17, "P": -0.59}, "mean_basin_volumes_Å3": {"La": 20.7, "Ru": 17.5, "Ge": 17.2, "P": 16.8}}, "structure": {"cell": {"a": 4.176, "c": 10.287}, "sites": [["La", "2a", 0, 0, 0], ["Ru", "4b", 0, 0.5, 0.2394], ["Ge", "2a", 0, 0, 0.3641], ["P", "2a", 0, 0, 0.6397]], "relaxed_in": "r²SCAN", "starting_structure": "a calculated one from the Open Quantum Materials Database"}, "ground_state": {"method": "r²SCAN", "program": "our DFT code", "energy_above_hull_meV_per_atom": 0, "magnetic_order": "none"}, "run_times": {"this_property": ["Our DFT code, r²SCAN single point with Bader charges (5 atoms, 972 k-points): 24 s on 4 vCPUs (AMD EPYC)."]}}